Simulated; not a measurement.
{"formula": "MnNi", "space_group": "P4/mmm", "property": "relaxed structure and ground state", "method": {"name": "optB88-vdW", "program": "VASP 6.6.1", "in_general": "The crystal is relaxed with density functional theory in VASP, a plane-wave PAW code, using optB88-vdW, a nonlocal van der Waals functional, with spin. DFT starts from a learned potential's guess (PET-MAD or PET-OMat) where that lies near the starting structure, and from the starting structure too where the guess goes far. A few collinear magnetic orders are tried wherever a moment survives, and the relaxation keeps the starting symmetry unless such an order lowers it. All this is at 0 K, for perfectly ordered crystals, without zero-point energy, spin–orbit coupling or a Hubbard U. VASP gives the energies, forces and stresses, and our own optimiser moves the atoms and the cell, with the stress corrected for the finite cutoff.", "caveats": ["This functional's exchange is a GGA's, which makes a magnetic insulator's gap far too narrow, or closes it. In our test rev-vdW-DF2 gave NiCl₂ 1.0 eV, where HSE06 gave 4.2."]}, "notes": ["This functional's exchange is a GGA's, which makes a magnetic insulator's gap far too narrow, or closes it. In our test rev-vdW-DF2 gave NiCl₂ 1.0 eV, where HSE06 gave 4.2."], "caution": "Some of these results are doubtful; see the notes after them.", "structure": {"cell": {"a": 2.543, "c": 3.58}, "sites": [["Mn", "1a", 0, 0, 0], ["Ni", "1d", 0.5, 0.5, 0.5]], "relaxed_in": "optB88-vdW", "starting_structure": "a calculated one from the Open Quantum Materials Database", "before_relaxation": {"space_group": "P4/mmm", "cell": {"a": 2.703, "c": 3.289}, "sites": [["Mn", "1a", 0, 0, 0], ["Ni", "1d", 0.5, 0.5, 0.5]]}}, "values": {"volume_Å3_per_atom": 11.58, "density_g_per_cm3": 8.15, "formation_energy_eV_per_atom": -0.174, "band_gap_eV": 0.0, "magnetic_order": "antiferromagnetic", "net_spin_moment_μB_per_formula_unit": 0.0, "largest_atomic_spin_moment_μB": 3.03}, "notes_on_the_results": {"notes": ["Relaxed MnNi: space group P4/mmm, 2 atoms in the primitive cell, 11.58 Å³ per atom, 8.15 g/cm³", "Neighbours: Mn has 8 Ni at 2.54 Å and 4 Mn at 2.54 Å [cuboctahedron]. Ni has 8 Mn at 2.54 Å and 4 Ni at 2.54 Å [cuboctahedron].", "DFT ends in this structure both from the starting structure and from a learned potential's guess.", "Formation energy: −0.174 eV per atom, from antiferromagnetic γ-Mn (space group I4/mmm, not its usual form) and ferromagnetic fcc Ni (space group Fm-3m).", "Magnetism: antiferromagnetic, with no net moment. Spins are opposed in all of the Mn–Mn pairs at 2.54 Å and in none at 3.58 Å. The spins form alternating (110) layers, 1.8 Å apart. The moments within atomic spheres, whose radii are about 0.4 of each atom's shortest bond and so grow with it, are Mn ±3.03 μB.", "This is the lowest state found from 19 collinear starts. On one structure from earlier in the search, far from the final one, rougher runs with fewer k-points give the states these energies in meV per Mn, by the share of Mn–Mn pairs that are opposed: this order (all at 2.54 Å and half at 3.11 Å), −221; all at 2.54 Å and none at 3.11 Å, −165; all at 2.54 Å and all at 3.11 Å, −139; parallel, 0. With each relaxed and with the full k-points, this state lies 296 meV per Mn below parallel spins. The list leaves out further states, from +26 up.", "This order's structure is far from that of the state with which it's compared, and no relaxation from it ended with parallel spins, so their difference isn't counted as a coupling.", "Band gap (optB88-vdW): none, so it is a metal. Its electrons could fill whole bands, but these overlap the next by at least 1.53 eV. The density of states at the Fermi level, averaged over about 0.1 eV, is 0.25 per eV per atom."]}, "run_times": {"this_calculation": ["The learned potential PET-OMat, first guess at the structure, which DFT may not use (2 atoms): 12 s on 4 vCPUs (AMD EPYC).", "VASP, optB88-vdW single point, 29 runs (spin-polarised, light settings): from 18 s (2 atoms, 192 k-points) to 4.1 min (8 atoms, 448 k-points) on 16 vCPUs, summing to 26 min.", "The learned potential PET-OMat, finite-difference Hessian to precondition DFT's relaxation, 16 runs: from 8 s to 13 s (both of those: 4 atoms) on 4 vCPUs (AMD EPYC), summing to 2.9 min.", "VASP, optB88-vdW relaxation, 16 runs: from 82 s (2 atoms, 686 k-points, spin-polarised, 3 steps) to 12 min (4 atoms, 384 k-points, spin-polarised, 12 steps) on 16 vCPUs, summing to 75 min.", "VASP, optB88-vdW single point with band energies (4 atoms, 2,304 k-points, bands at 224 k-points, spin-polarised): 3.3 min on 16 vCPUs (Intel Xeon).", "Together these used 28 vCPU-hours."]}}